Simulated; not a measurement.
{"formula": "Ti2ZnC", "space_group": "P6_3/mmc", "property": "plasma frequency and Fermi velocity", "method": {"name": "r²SCAN", "program": "The DFT code and BoltzTraP2 26.3.1", "known_error": "In our tests on 28 metals, its plasma frequencies missed the measured ones by 13% in the median and were mostly too high, most of all in the magnets Fe and FeSn, at 1.7 and 2.6 times the measured."}, "notes": ["BoltzTraP2 interpolated the bands from 2648 irreducible k-points. The sums over the Fermi surface are at 300 K, without spin–orbit coupling. The plasma frequency is Drude's, unscreened. All electrons are taken to have one mean free path λ, which isn't calculated. Correlations that make electrons heavier are left out."], "caution": "The crystal's structure or ground state is in some doubt; see the notes after the results.", "structure": {"cell": {"a": 3.042, "c": 13.662}, "sites": [["Ti", "4f", "1/3", "2/3", 0.5846], ["Zn", "2c", "1/3", "2/3", 0.25], ["C", "2a", 0, 0, 0]], "relaxed_in": "r²SCAN", "starting_structure": "a calculated one from the Open Quantum Materials Database"}, "values": {"plasma_frequency_eV": 4.23, "rms_fermi_velocity_1e5_m_per_s": 4.35, "resistivity_times_mean_free_path_1e-16_ohm_m2": 12.6, "lowest_plasma_frequency_eV": 2.18, "highest_plasma_frequency_eV": 4.95, "resistivity_times_mean_free_path_along_best_axis_1e-16_ohm_m2": 9.32, "resistivity_times_mean_free_path_along_worst_axis_1e-16_ohm_m2": 43.3}, "ground_state": {"method": "r²SCAN", "program": "dft", "energy_above_hull_meV_per_atom": 62, "magnetic_order": "none"}, "notes_on_the_results": {"notes": ["The plasma frequency is 4.95 eV in the ab plane and 2.18 along c, with a root mean square of 4.23.", "The resistivity times λ is 9.32 × 10⁻¹⁶ Ω m² in the ab plane and 43.3 along c, with a harmonic mean of 12.6.", "The remaining notes are on the crystal's structure and ground state.", "Another structure of this formula, one from Alexandria in space group R-3m, lies 28 meV per atom below the crystal."]}, "run_times": {"this_property": ["r²SCAN single point with band energies, 2 runs (8 atoms, 507 k-points): 5 s (bands at 81 k-points) and 6 s (bands at 156 k-points) on 4 vCPUs (AMD EPYC).", "r²SCAN single point with band energies, 8 runs (8 atoms, 507 k-points): from 4 s (bands at 320 k-points) to 24 s (bands at 1,324 k-points) on 16 vCPUs, summing to 86 s.", "BoltzTraP2, band interpolation and Boltzmann transport, 5 runs (8 atoms): from 4 s (6 bands, 81 irreducible k-points) to 96 s (6 bands, 2,648 irreducible k-points) on 4 vCPUs, summing to 2.1 min.", "Together these used 32 vCPU-minutes."]}}